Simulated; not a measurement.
{"material": "HfRh₃ on AlSb(001)", "family": "metallic compounds on III–V and II–VI semiconductors", "design": {"semiconductor": "AlSb", "face": "(001)", "contact": "HfRh3"}, "name": "HfRh₃ on AlSb(001)", "semiconductor": "AlSb", "semiconductor_face": "(001)", "contact": "HfRh3", "contact_structure": "relaxed from COD 1537856", "contact_space_group": "Pm-3m", "spin": "none, so any magnetic order is left out", "terminating_element": null, "segregated_element": null, "method": "Periodic cells of alternating semiconductor and contact, each with two interfaces and its own orientation of the contact, which takes the strain. The learned potential PET-MAD chose each cell's endings and arrangement. Our DFT code then relaxed all but the semiconductor's middle in r²SCAN (PAW, 480 eV). A barrier joins r²SCAN's Fermi level to the bulk's HSE06 band edges through the electrostatic potential in that middle, with spin–orbit coupling in the valence edge. It and the interface energy are means of the cell's two interfaces. The interface energy is against the bulk semiconductor and the strained contact, whose strain energy is the learned potential's, at the chemical potentials given, which are in the middle of any range that is left free, and against the pure element for any added atoms. That with no reservoir has each cell at the potentials that favour it least, of those that the two crystals allow. A relaxation has settled once its forces are under 0.12 eV/Å and the next step promises under 0.03 eV, or once they are under 0.35 eV/Å and two steps have gained under 0.03 eV.", "check_against_measurements": {"summary": "This method failed its comparison with measurements on such contacts. Against 47 published barriers of cleanly laid contacts on III–V crystals, nearly all pure metals and two on an antimony-covered face, it was 0.30 eV off (root mean square), and 0.19 eV too low on average. The difference between two contacts on one crystal was 0.22 eV off, which is worse than the 0.17 eV of predicting none, though the difference between two semiconductors under one metal did beat that. These compounds, the ordered alloys and interface energies are unchecked. So these values are this method's, and aren't known to be a real contact's.", "properties": {}}, "notes": ["every interface is clean and at 0 K; the search lets the outer 3 to 4 Å of each crystal mix, which for a reactive metal can take up most or all of the contact, as that may be only 11 Å thick", "the search is short and can miss the lowest arrangement, and the barriers have no image lowering or band bending", "the k-mesh is shifted to leave out the zone's centre, so states at a band's very edge aren't sampled; a negative barrier means that the Fermi level lies in the band, and its size is rough", "VASP supplied the band edges' small steps from the k-mesh to the true extrema, and the spin–orbit shift"], "caution": "Some of these results are doubtful; see the notes after them.", "electron_barrier_eV": 1.04, "hole_barrier_eV": 0.53, "hse06_band_gap_eV": 1.57, "interface_energy_J_per_m2": -0.04, "interface_energy_with_no_reservoir_J_per_m2": 0.6, "values_are": "means over the cells", "cells_without_a_result": 0, "barrier_standard_error_eV": 0.14, "barrier_standard_error_is": "from the 0.14 eV by which such a contact's cells usually scatter", "chemical_potentials_against_the_elements_eV": {"Al": -0.27, "Sb": -0.27, "Hf": -1.56, "Rh": -0.52}, "cells": [{"contact_face": "(100)", "contact_strains_percent": [-0.2, -0.2], "area_angstrom2": 76.4, "formula": "Al38Hf15Rh53Sb31", "electron_barrier_eV": 1.04, "hole_barrier_eV": 0.53, "interface_energy_J_per_m2": -0.04, "depth_of_the_deepest_atom_whose_bonding_differs_from_the_bulks_angstrom": 4.6, "k_mesh": [4, 4, 1], "largest_force_eV_per_angstrom": 0.083, "relaxation_settled": true, "thickest_mixed_layer_angstrom": 2.4, "contact_atoms": 68, "contact_atoms_over_3.6_angstrom_from_the_semiconductors": 30, "structure_from_the_learned_potential": {"lattice_angstrom": [[8.74, 0.0, 0.0], [0.0, 8.74, 0.0], [-2.295, 0.015, 37.026]], "species": ["Rh", "Hf", "Hf", "Hf", "Hf", "Hf", "Rh", "Rh", "Rh", "Rh", "Rh", "Rh", "Al", "Al", "Rh", "Al", "Rh", "Rh", "Rh", "Al", "Rh", "Rh", "Al", "Al", "Sb", "Rh", "Sb", "Sb", "Al", "Al", "Al", "Sb", "Sb", "Sb", "Sb", "Al", "Al", "Al", "Al", "Sb", "Sb", "Sb", "Sb", "Al", "Al", "Al", "Al", "Sb", "Sb", "Sb", "Sb", "Al", "Al", "Al", "Al", "Sb", "Sb", "Sb", "Sb", "Al", "Al", "Al", "Al", "Sb", "Sb", "Sb", "Sb", "Al", "Al", "Al", "Al", "Sb", "Sb", "Sb", "Sb", "Al", "Al", "Al", "Al", "Sb", "Rh", "Rh", "Rh", "Sb", "Sb", "Sb", "Rh", "Rh", "Al", "Al", "Al", "Al", "Rh", "Al", "Rh", "Rh", "Rh", "Rh", "Rh", "Rh", "Hf", "Hf", "Hf", "Rh", "Rh", "Hf", "Hf", "Rh", "Rh", "Rh", "Rh", "Rh", "Rh", "Rh", "Rh", "Rh", "Rh", "Hf", "Hf", "Hf", "Hf", "Hf", "Rh", "Rh", "Rh", "Rh", "Rh", "Rh", "Rh", "Rh", "Rh", "Rh", "Rh", "Rh", "Rh", "Rh", "Rh"], "cartesian_positions_angstrom": [[4.598, 7.644, -13.76], [5.516, 1.649, -13.594], [7.334, 6.836, -13.543], [3.615, 4.929, -13.53], [0.126, 3.38, -13.508], [1.898, 8.462, -13.524], [8.099, 0.693, -13.461], [6.286, 4.262, -13.414], [1.105, 5.894, -13.398], [2.737, 2.318, -13.315], [5.966, 8.385, -11.695], [3.361, 6.913, -11.626], [3.849, 0.823, -11.502], [5.564, 5.814, -11.519], [7.159, 2.278, -11.468], [1.013, 1.73, -11.358], [4.521, 3.386, -11.298], [7.929, 5.057, -11.218], [1.823, 4.154, -11.095], [1.107, 6.569, -10.931], [8.44, 8.484, -10.873], [2.305, -0.025, -9.875], [3.553, 5.304, -9.761], [7.272, 6.73, -9.542], [6.299, 3.81, -9.445], [4.864, 7.366, -9.39], [2.931, 2.482, -9.363], [6.508, 0.725, -9.312], [0.36, 4.278, -9.038], [0.414, 0.009, -8.401], [3.519, -0.148, -7.779], [4.384, 6.116, -7.022], [4.353, 2.164, -6.796], [-0.017, 6.414, -7.026], [0.028, 2.302, -6.997], [6.555, 2.185, -5.408], [6.555, 6.555, -5.408], [2.185, 2.185, -5.408], [2.185, 6.555, -5.408], [6.555, 4.37, -3.863], [6.555, 0.0, -3.863], [2.185, 4.37, -3.863], [2.185, 0.0, -3.863], [0.0, 0.0, -2.318], [0.0, 4.37, -2.318], [4.37, 0.0, -2.318], [4.37, 4.37, -2.318], [0.0, 2.185, -0.772], [0.0, 6.555, -0.772], [4.37, 2.185, -0.772], [4.37, 6.555, -0.772], [2.185, 6.555, 0.772], [2.185, 2.185, 0.772], [6.555, 6.555, 0.772], [6.555, 2.185, 0.772], [2.185, 0.0, 2.318], [2.185, 4.37, 2.318], [6.555, 0.0, 2.318], [6.555, 4.37, 2.318], [4.37, 4.37, 3.863], [4.37, 0.0, 3.863], [0.0, 4.37, 3.863], [0.0, 0.0, 3.863], [4.37, 6.555, 5.408], [4.37, 2.185, 5.408], [0.0, 6.555, 5.408], [0.0, 2.185, 5.408], [6.542, 2.157, 6.943], [6.571, 6.571, 6.986], [2.187, 2.187, 6.958], [2.177, 6.63, 6.944], [6.65, 4.325, 8.44], [2.186, 4.42, 8.418], [2.129, 0.04, 8.514], [6.473, 0.021, 8.575], [4.369, 3.881, 9.882], [0.043, 4.011, 10.127], [8.421, 0.795, 10.385], [4.112, 8.633, 10.439], [0.15, 6.705, 11.058], [1.812, 8.732, 11.171], [2.178, 4.815, 11.234], [6.349, 8.358, 11.308], [5.21, 5.95, 11.381], [6.344, 2.477, 11.71], [2.952, 2.335, 11.844], [0.337, 2.537, 12.03], [3.536, 7.262, 12.79], [5.014, 0.257, 13.447], [7.273, 7.219, 13.447], [8.341, 4.408, 13.501], [3.238, 4.862, 13.504], [1.028, 6.473, 13.506], [1.18, 0.397, 13.535], [7.426, 1.037, 13.65], [5.801, 5.136, 13.726], [4.705, 2.623, 13.747], [0.507, 2.425, 15.376], [2.296, 7.771, 15.559], [7.602, 5.912, 15.626], [4.874, 6.811, 15.652], [3.132, 1.594, 15.713], [6.644, 3.248, 15.703], [5.735, 0.664, 15.763], [4.006, 4.218, 15.779], [1.418, 5.07, 15.828], [8.398, 8.519, 15.849], [8.398, 4.154, 17.624], [4.903, 2.431, 17.641], [1.413, 0.696, 17.648], [6.639, 7.652, 17.635], [3.17, 5.984, 17.648], [7.55, 1.572, 17.647], [4.005, 8.564, 17.641], [0.561, 6.799, 17.674], [5.798, 5.065, 17.598], [2.259, 3.284, 17.632], [6.651, 3.315, 19.594], [3.153, 1.568, 19.612], [8.404, 8.561, 19.61], [4.906, 6.809, 19.599], [1.408, 5.05, 19.603], [0.526, 2.429, 19.617], [5.802, 0.693, 19.589], [2.285, 7.694, 19.635], [7.525, 5.91, 19.588], [4.032, 4.193, 19.59], [8.378, 4.155, 21.578], [4.919, 2.462, 21.55], [1.38, 0.708, 21.599], [6.673, 7.677, 21.554], [3.175, 5.918, 21.566], [7.52, 1.563, 21.605], [4.088, 8.58, 21.542], [0.498, 6.765, 21.549], [5.777, 5.068, 21.574], [2.27, 3.322, 21.56]]}, "structure_relaxed_in_r2scan": {"lattice_angstrom": [[8.74, 0.0, 0.0], [0.0, 8.74, 0.0], [-2.273, 0.014, 37.038]], "species": ["Rh", "Hf", "Hf", "Hf", "Hf", "Hf", "Rh", "Rh", "Rh", "Rh", "Rh", "Rh", "Al", "Al", "Rh", "Al", "Rh", "Rh", "Rh", "Al", "Rh", "Rh", "Al", "Al", "Sb", "Rh", "Sb", "Sb", "Al", "Al", "Al", "Sb", "Sb", "Sb", "Sb", "Al", "Al", "Al", "Al", "Sb", "Sb", "Sb", "Sb", "Al", "Al", "Al", "Al", "Sb", "Sb", "Sb", "Sb", "Al", "Al", "Al", "Al", "Sb", "Sb", "Sb", "Sb", "Al", "Al", "Al", "Al", "Sb", "Sb", "Sb", "Sb", "Al", "Al", "Al", "Al", "Sb", "Sb", "Sb", "Sb", "Al", "Al", "Al", "Al", "Sb", "Rh", "Rh", "Rh", "Sb", "Sb", "Sb", "Rh", "Rh", "Al", "Al", "Al", "Al", "Rh", "Al", "Rh", "Rh", "Rh", "Rh", "Rh", "Rh", "Hf", "Hf", "Hf", "Rh", "Rh", "Hf", "Hf", "Rh", "Rh", "Rh", "Rh", "Rh", "Rh", "Rh", "Rh", "Rh", "Rh", "Hf", "Hf", "Hf", "Hf", "Hf", "Rh", "Rh", "Rh", "Rh", "Rh", "Rh", "Rh", "Rh", "Rh", "Rh", "Rh", "Rh", "Rh", "Rh", "Rh"], "cartesian_positions_angstrom": [[4.578, 7.656, -13.785], [5.51, 1.645, -13.615], [7.32, 6.831, -13.556], [3.617, 4.929, -13.558], [0.114, 3.382, -13.534], [1.858, 8.474, -13.544], [8.063, 0.685, -13.471], [6.272, 4.23, -13.419], [1.096, 5.893, -13.408], [2.743, 2.33, -13.334], [5.933, 8.356, -11.682], [3.342, 6.916, -11.656], [3.817, 0.821, -11.542], [5.552, 5.8, -11.536], [7.139, 2.299, -11.499], [0.998, 1.708, -11.415], [4.528, 3.374, -11.332], [7.923, 5.012, -11.245], [1.829, 4.141, -11.165], [1.078, 6.555, -10.956], [8.421, 8.485, -10.904], [2.292, -0.064, -9.878], [3.513, 5.308, -9.788], [7.259, 6.725, -9.595], [6.282, 3.826, -9.448], [4.844, 7.312, -9.382], [2.922, 2.478, -9.426], [6.495, 0.73, -9.35], [0.372, 4.304, -9.072], [0.387, 0.005, -8.433], [3.541, -0.132, -7.797], [4.373, 6.118, -7.004], [4.353, 2.196, -6.809], [0.003, 6.41, -7.033], [0.03, 2.308, -7.008], [6.555, 2.185, -5.408], [6.555, 6.555, -5.408], [2.185, 2.185, -5.408], [2.185, 6.555, -5.408], [6.555, 4.37, -3.863], [6.555, 0.0, -3.863], [2.185, 4.37, -3.863], [2.185, 0.0, -3.863], [0.0, 0.0, -2.318], [0.0, 4.37, -2.318], [4.37, 0.0, -2.318], [4.37, 4.37, -2.318], [0.0, 2.185, -0.772], [0.0, 6.555, -0.772], [4.37, 2.185, -0.772], [4.37, 6.555, -0.772], [2.185, 6.555, 0.772], [2.185, 2.185, 0.772], [6.555, 6.555, 0.772], [6.555, 2.185, 0.772], [2.185, 0.0, 2.318], [2.185, 4.37, 2.318], [6.555, 0.0, 2.318], [6.555, 4.37, 2.318], [4.37, 4.37, 3.863], [4.37, 0.0, 3.863], [0.0, 4.37, 3.863], [0.0, 0.0, 3.863], [4.37, 6.555, 5.408], [4.37, 2.185, 5.408], [0.0, 6.555, 5.408], [0.0, 2.185, 5.408], [6.546, 2.167, 6.951], [6.569, 6.588, 6.997], [2.183, 2.167, 6.976], [2.169, 6.598, 6.952], [6.642, 4.337, 8.442], [2.179, 4.405, 8.445], [2.176, -0.003, 8.523], [6.474, 0.043, 8.598], [4.385, 3.866, 9.889], [0.043, 4.008, 10.125], [8.425, 0.855, 10.415], [4.126, 8.635, 10.45], [0.143, 6.707, 11.032], [1.81, 8.715, 11.165], [2.16, 4.894, 11.261], [6.365, 8.371, 11.303], [5.16, 5.968, 11.394], [6.342, 2.531, 11.744], [2.976, 2.349, 11.812], [0.372, 2.574, 12.065], [3.496, 7.278, 12.836], [5.027, 0.26, 13.447], [7.282, 7.204, 13.446], [8.32, 4.409, 13.531], [3.26, 4.827, 13.506], [1.004, 6.47, 13.511], [1.227, 0.435, 13.542], [7.469, 1.004, 13.608], [5.816, 5.146, 13.724], [4.694, 2.618, 13.784], [0.488, 2.427, 15.363], [2.298, 7.75, 15.551], [7.606, 5.915, 15.635], [4.884, 6.821, 15.668], [3.117, 1.6, 15.718], [6.634, 3.234, 15.689], [5.75, 0.671, 15.752], [4.008, 4.213, 15.788], [1.434, 5.057, 15.827], [8.399, 8.513, 15.839], [8.395, 4.152, 17.618], [4.906, 2.431, 17.645], [1.416, 0.702, 17.635], [6.645, 7.654, 17.643], [3.169, 5.983, 17.646], [7.552, 1.571, 17.635], [4.008, 8.567, 17.635], [0.562, 6.799, 17.662], [5.806, 5.072, 17.589], [2.255, 3.284, 17.633], [6.653, 3.315, 19.593], [3.156, 1.563, 19.609], [8.414, 8.564, 19.606], [4.91, 6.806, 19.594], [1.416, 5.053, 19.598], [0.532, 2.435, 19.616], [5.807, 0.689, 19.594], [2.29, 7.686, 19.635], [7.536, 5.91, 19.595], [4.039, 4.194, 19.595], [8.39, 4.147, 21.574], [4.92, 2.465, 21.545], [1.377, 0.713, 21.607], [6.676, 7.672, 21.556], [3.185, 5.923, 21.57], [7.523, 1.562, 21.609], [4.095, 8.577, 21.546], [0.494, 6.768, 21.562], [5.785, 5.066, 21.572], [2.27, 3.32, 21.563]]}}], "notes_on_the_results": {"notes": ["in its cell the two crystals have mixed, so the interface isn't abrupt: the barrier there is that of the mixed layer found, and not of the contact's own crystal and face, and the interface energy includes the heat of that reaction, as far as this thin cell and short search let it go", "the search could add or remove atoms at the chemical potentials given, as if from a reservoir, and the interface energy includes what that gained; had the two crystals been their only source, with pure elements left over, the same cells would give 0.60 J/m², or less if those elements reacted in turn"]}, "run_times": ["structure search with the learned potential PET-MAD (137 atoms): 1,052 s on 16 vCPUs (AMD EPYC).", "r²SCAN relaxation in our DFT code (137 atoms): 203 s on 16 vCPUs (Intel Xeon).", "r²SCAN single point in our DFT code (137 atoms): 872 s on 16 vCPUs (AMD EPYC)."]}